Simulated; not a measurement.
{"formula": "AcTcO4Br", "space_group": "C2/m", "property": "refractive index and optical absorption", "method": {"name": "r²SCAN by independent particles, moved to HSE06's gap, without excitons, local fields, phonons or spin–orbit coupling", "program": "dft", "known_error": "We have no test on magnets, and in our tests on 54 other crystals with direct gaps over 1.2 eV, it missed the refractive index measured below the gap by 3% on average."}, "notes": ["Spin–orbit coupling, which is left out, may change the gap and this spectrum.", "The onsets share the error of HSE06's gap. In our one test on a magnet of a 4d or 5d metal HSE06's gap was about 2 eV wider than the measured one, and in 44 magnetic insulators of 3d metals it missed by 0.7 eV on average.", "The remaining notes are on the crystal's structure and ground state.", "r²SCAN can choose the wrong magnetic order, or give one to a crystal that really has none."], "caution": "Some of these results are doubtful; see the notes after them.", "structure": {"cell": {"a": 11.07, "b": 7.583, "c": 7.237, "beta": 102.49}, "sites": [["Ac", "4i", 0.2288, 0, 0.1264], ["Tc", "4i", 0.3704, 0, 0.7287], ["O", "4i", 0.2897, 0, 0.496], ["O", "4i", 0.4703, 0, 0.2231], ["O", "8j", 0.1843, 0.3262, 0.1384], ["Br", "4i", 0.0252, 0, 0.7526]], "relaxed_in": "r²SCAN", "starting_structure": "a calculated one from the Alexandria database"}, "values": {"refractive_index_at_long_wavelengths": 1.95, "electronic_permittivity": 3.82, "refractive_index_at_589_nm": 1.99, "refractive_index_at_589_nm_by_polarisation": {"along b": 1.87, "at 3° from a": 2.03, "nearly perpendicular to the ab plane": 2.05}, "birefringence_at_long_wavelengths": 0.157, "birefringence_at_589_nm": 0.178, "abbe_number": null, "onset_of_direct_absorption_at_1_per_μm_eV": 1.93, "onset_above_band_gap_eV": 0.05, "onset_of_direct_absorption_at_10_per_μm_eV": 3.79, "direct_absorption_at_589_nm_per_μm": 0.19, "efficiency_of_an_ideal_solar_cell_0.5_μm_thick_by_direct_absorption_percent": 10.4}, "ground_state": {"method": "r²SCAN", "program": "dft", "energy_above_hull_meV_per_atom": 22, "magnetic_order": "antiferromagnetic", "kind_of_order_is_decided_in_this_method": false}, "notes_on_the_results": {"notes": ["Every transition is moved up by 1.34 eV, which makes the least direct gap 1.91 eV, as in HSE06. The band gap in HSE06 is 1.88 eV, and without phonons nothing is absorbed between the two.", "The transition across r²SCAN's least direct gap is forbidden or nearly so: its Kane energy 2|p|²/m is under 0.01 eV. No transition at that point up to 3.0 eV higher has a mean Kane energy of 1 eV.", "Some polarisation reaches 1 per μm at 1.91 eV, and each has done so by 2.79 eV. But they don't all reach it at once until 3.63 eV.", "Light of 589 nm lies above the direct gap, so the index there is the real part of a complex one, which we haven't tested and which can change fast with the wavelength. The mean index doesn't rise from 656 nm to 486, where it is 2.07 and 2.04, so it has no Abbe number.", "Sunlight (AM1.5G) offers 17.5 mA/cm² above the band gap of 1.88 eV, of which a film 500 nm thick on a mirror, with no reflection at its front, absorbs 7.3. With only the radiative loss of a perfect absorber with that gap, a film's efficiency would be 10.4%. That is as uncertain as the absorption near the edge.", "The shift exceeds the gap that it corrects, so the strength of the absorption near the edge is uncertain. Where that absorption is strong, the index is uncertain too, even at long wavelengths. In a magnet one shift for all transitions is crude, and those within an ion's own shell, which colour many such crystals, are missing.", "The remaining notes are on the crystal's structure and ground state.", "The magnetic order is undecided, since the lowest states are too close to rank with confidence.", "The gap depends on the order: in r²SCAN and on the same k-points, another state, with a net moment of 1.0 μB per formula unit, has a gap that is 0.16 eV narrower.", "Without a U, the gap in r²SCAN of a compound with moments on an open d shell can be several times too narrow."]}, "run_times": {"this_property": ["HSE06 single point with band energies (28 atoms, 9 k-points, bands at 3 k-points, spin-polarised): 49 s on 32 vCPUs (Intel Xeon).", "r²SCAN single point with independent-particle optics, 2 runs (28 atoms, 72 k-points, spin-polarised): 56 s (1 k-point for the optics, 108 empty bands) and 69 min (180 empty bands, k·p interpolation between the k-points) on 16 vCPUs (Intel Xeon).", "Together these used 19 vCPU-hours."]}}